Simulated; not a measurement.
{"formula": "Al2Si2O7", "space_group": "C2/m", "property": "electric field gradients and quadrupole couplings", "method": {"name": "r²SCAN", "program": "dft", "known_error": "In our tests on 74 crystals, 83 quadrupole couplings of various elements lay typically 10% from the measured ones, and within 25% four times in five, though small ones can be far off."}, "notes": ["The gradients are for atoms at rest. Vzz is the tensor's principal value of largest size. A coupling is the size of eQVzz/h, for the isotope's tabulated quadrupole moment Q (Stone, IAEA, INDC(NDS)-0833, 2021). A site's number counts its element's sites in the structure's order.", "The remaining notes are on the crystal's structure and ground state.", "The gap in r²SCAN is typically 20 to 30% too narrow, by our tests."], "caution": "Some of these results are doubtful; see the notes after them.", "structure": {"cell": {"a": 6.014, "b": 7.963, "c": 4.63, "beta": 104.07}, "sites": [["Al", "4g", 0, 0.3137, 0], ["Si", "4i", 0.233, 0, 0.4004], ["O", "2c", 0, 0, 0.5], ["O", "4i", 0.413, 0, 0.7333], ["O", "8j", 0.2307, 0.1702, 0.2038]], "relaxed_in": "r²SCAN", "starting_structure": "a calculated one from the Open Quantum Materials Database"}, "values": {"sites": {"Al": {"Vzz_1e21_V_per_m2": 2.3, "asymmetry": 0.2, "Vzz_axis": "at 85° to its shortest bond (to O)", "isotope": "27Al", "quadrupole_coupling_size_MHz": 8.16, "highest_NQR_line_MHz": 2.43}, "Si": {"Vzz_1e21_V_per_m2": 2.32, "asymmetry": 0.03}, "O1": {"Vzz_1e21_V_per_m2": 8.76, "asymmetry": 0.14, "isotope": "17O", "quadrupole_coupling_size_MHz": 5.42, "highest_NQR_line_MHz": 1.62}, "O2": {"Vzz_1e21_V_per_m2": -6.26, "asymmetry": 0.82, "isotope": "17O", "quadrupole_coupling_size_MHz": 3.88, "highest_NQR_line_MHz": 1.06}, "O3": {"Vzz_1e21_V_per_m2": -5.34, "asymmetry": 0.91, "isotope": "17O", "quadrupole_coupling_size_MHz": 3.3, "highest_NQR_line_MHz": 0.887}}}, "ground_state": {"method": "r²SCAN", "program": "dft", "energy_above_hull_meV_per_atom": 81, "magnetic_order": "none"}, "notes_on_the_results": {"notes": ["By Löwdin's projections, Al's p orbital along the axis of Vzz holds 0.37 electrons, and the two across it 0.40 each on average. These counts move charge from anions to cations, so they compare only between sites with like neighbours, and to about 0.03 electron. In our tests an imbalance of under 0.2 electron followed the gradient poorly.", "Where the asymmetry is near 1, Vzz's sign and axis say little.", "The remaining notes are on the crystal's structure and ground state.", "Another structure of this formula, one from the Materials Project in space group C2/c, lies 73 meV per atom below the crystal."]}, "run_times": {"this_property": ["r²SCAN single point with electric field gradients (11 atoms, 392 k-points): 8 s on 4 vCPUs (AMD EPYC).", "r²SCAN single point (11 atoms, 392 k-points): 14 s on 4 vCPUs (AMD EPYC).", "Together these used 88 vCPU-seconds."]}}